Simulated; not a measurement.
{"material": "amorphous Si₆₁Ba₃₉ oxide", "nominal_atomic_percent": {"Ba": 14.94, "O": 61.69, "Si": 23.37}, "how_its_cells_were_made": "The learned potential PET-MAD-S 1.6 cooled 6 melts of about 100 atoms (starting temperature 3900 to 4500 K) at 86 to 98 K/ps, with its pressure corrected to DFT's, to 45% of their starting temperature, and then to 300 K in a few ps. VASP, in r²SCAN+rVV10 without spin, then relaxed each glass's atoms and volume at 0 K. Springs kept the hot anions from pairing. So fast a quench leaves more disorder than a real glass has, and the composition may really crystallise or unmix.", "cell": "Number 1 of 6. One cell's values scatter about the glass's.", "atoms_in_the_cell": {"Ba": 15, "O": 61, "Si": 23}, "structure": {"method": "A learned potential's quench, last relaxed in r²SCAN+rVV10 by our DFT code.", "cubic_cell_side_angstrom": 11.586, "positions_angstrom": {"Ba": [[2.18, 5.81, 10.35], [7.59, 9.74, 7.65], [9.83, 5.66, 8.14], [9.11, 4.38, 0.22], [6.46, 8.21, 0.17], [8.95, 0.28, 2.83], [7.39, 2.39, 8.0], [1.51, 10.4, 11.57], [3.27, 0.5, 6.94], [5.2, 1.07, 1.18], [5.24, 5.17, 2.45], [1.69, 1.74, 3.53], [3.04, 4.44, 6.11], [2.96, 8.78, 3.92], [1.16, 8.59, 7.61]], "O": [[6.66, 9.66, 3.43], [4.04, 1.86, 4.93], [0.14, 7.34, 9.41], [6.26, 0.55, 4.07], [9.45, 6.68, 10.7], [8.47, 3.4, 4.11], [7.82, 1.59, 0.86], [1.34, 3.77, 1.16], [1.39, 2.42, 5.98], [5.64, 6.34, 7.07], [4.41, 10.71, 2.72], [10.42, 2.3, 6.64], [6.87, 7.88, 5.42], [8.41, 9.62, 1.14], [11.18, 0.05, 4.02], [9.68, 5.23, 2.84], [3.13, 6.67, 7.95], [6.68, 5.34, 4.79], [10.61, 9.11, 11.11], [7.04, 0.63, 10.21], [10.0, 6.96, 4.85], [0.31, 4.68, 6.83], [3.13, 5.7, 1.16], [8.09, 9.32, 10.12], [4.46, 1.24, 10.09], [11.06, 3.89, 9.8], [5.73, 0.11, 8.02], [11.3, 1.22, 8.81], [6.53, 5.58, 0.25], [9.9, 8.31, 7.11], [7.37, 4.41, 9.62], [8.89, 9.33, 4.8], [2.84, 10.13, 8.91], [8.06, 7.38, 3.12], [9.46, 11.4, 11.18], [5.03, 3.68, 10.73], [8.26, 4.34, 6.63], [1.34, 8.74, 1.92], [5.13, 10.37, 10.34], [10.18, 2.69, 2.24], [1.88, 10.78, 5.15], [2.44, 1.28, 0.95], [3.44, 8.44, 10.86], [4.52, 6.74, 4.65], [2.73, 4.24, 3.39], [5.15, 6.04, 9.62], [11.49, 9.16, 5.17], [5.59, 2.79, 2.95], [4.82, 10.19, 5.34], [9.01, 0.32, 7.62], [6.41, 2.83, 5.5], [2.53, 3.0, 10.49], [0.26, 6.91, 0.3], [11.14, 3.65, 4.52], [5.0, 8.44, 8.63], [10.54, 7.7, 2.39], [0.27, 1.81, 11.23], [11.44, 11.29, 6.71], [1.01, 6.1, 2.64], [4.03, 3.12, 8.25], [9.28, 2.12, 10.25]], "Si": [[10.49, 0.85, 7.42], [4.68, 6.86, 8.29], [0.46, 7.42, 1.83], [4.0, 9.32, 9.66], [9.09, 9.79, 11.29], [7.54, 4.02, 5.28], [5.43, 10.69, 3.97], [7.59, 8.57, 4.14], [5.6, 0.16, 9.59], [2.08, 4.95, 2.12], [9.94, 3.68, 3.44], [10.07, 8.43, 5.55], [6.1, 4.93, 10.42], [0.03, 3.3, 6.08], [1.66, 2.46, 0.2], [8.39, 1.02, 11.08], [10.8, 7.5, 10.72], [5.51, 2.03, 4.36], [0.28, 10.81, 5.18], [9.59, 6.77, 3.28], [5.86, 6.59, 5.48], [4.01, 2.8, 9.79], [10.93, 2.32, 9.96]]}}, "density": {"method": "The volume that VASP's r²SCAN+rVV10 gave after the learned potential's quench.", "known_error": "It was 4% from the measured density (root mean square) in 45 oxide glasses and dense films.", "g_per_cm3": 3.93}, "thermal_conductivity": {"method": "Calculated by the harmonic theory of Allen and Feldman, in r²SCAN+rVV10 without spin, by our plane-wave PAW DFT code. That relaxed the cell's atoms again at its volume, to 0.003 eV/Å, and found its force constants by perturbation theory, at 500 eV and Γ. They were interpolated to 4×4×4 wavevectors, with the long-ranged forces of the Born charges. A mode's diffusivity sums its couplings to the others by the heat flux, and we gave that sum's delta function a Gaussian's standard deviation of 1.2 meV, which is four spacings of the lower half of the modes. The modes have Bose–Einstein statistics, and the structure is frozen at every temperature. Anharmonicity, the long free paths of sound waves, any electrons' heat and a film's interfaces are left out.", "known_error": "It usually reads low, and it failed its check on films. For about 55 bulk oxide glasses at room temperature, it gave a median 0.8 of the measured value, and 0.65 to 1.1 for eight in ten. About a quarter of those were measured as diffusivities, which we multiplied by our own heat capacities. For 19 oxide and nitride films the median was 0.8 too, but that range was 0.5 to 1.6, and it predicted the changes between one laboratory's films no better than assuming none. In–Zn and In–Ga–Zn oxides read 0.45 to 0.75, and no oxide of Hf or Zr could be checked. Other temperatures are nearly unchecked, and the cold values can be much lower still, as Si₃N₄'s was at 100 K.", "cautions": ["Some of these results are doubtful; see the notes after them."], "at_300_k_w_per_m_k": 0.521, "along_x_y_and_z_at_300_k_w_per_m_k": [0.48, 0.62, 0.462], "by_temperature_w_per_m_k": {"100 K": 0.304, "150 K": 0.386, "200 K": 0.444, "250 K": 0.487, "300 K": 0.521, "400 K": 0.567, "500 K": 0.597, "600 K": 0.616}, "notes_on_the_results": {"cautions": ["In this cell, some interpolated modes away from Γ are imaginary, and are left out."]}}, "dielectric_response": {"method": "Perturbation theory in r²SCAN+rVV10 by our DFT code, on a shifted 2×2×2 mesh, with the ions' part from the harmonic modes at Γ. One soft mode can dominate that part in a cell.", "known_error": "These weren't themselves checked against measurements. In 356 oxide cells both constants were a median 2% above those of a method in VASP, whose static constant erred by about 25% against measured oxides. That one was 1.6 to 1.8 times too high for five of nine films with much La or Zr, and only 0.4 to 0.6 of the four highest measured constants, those of Nb₂O₅, SrTa₂O₆, LaLuO₃ and a bismuth borate.", "electronic_dielectric_constant": 2.72, "static_dielectric_constant": 9.66, "mean_born_charges_e": {"Ba": 2.62, "O": -1.81, "Si": 3.08}}, "run_times": ["r²SCAN+rVV10 relaxation, perturbation theory with a field and Allen–Feldman sums in our DFT code (99 atoms): 525 s on 16 vCPUs (AMD EPYC)."]}